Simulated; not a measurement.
{"formula": "Sr4Fe3O10", "space_group": "P-1", "property": "electric field gradients and quadrupole couplings", "method": {"name": "r²SCAN+U (U = 2.5 eV on Fe)", "program": "dft", "known_error": "In our tests on 74 crystals, none a known magnet or with a U, 83 quadrupole couplings lay typically 10% from the measured ones, but small ones can be far off, and in four salts with nearly degenerate d orbitals Fe's Mössbauer splittings were mostly 1.6 to 3 times too large."}, "notes": ["The gradients are for atoms at rest. Vzz is the tensor's principal value of largest size. A coupling is the size of eQVzz/h, for the isotope's tabulated quadrupole moment Q (Stone, IAEA, INDC(NDS)-0833, 2021). A site's number counts its element's sites in the structure's order.", "The remaining notes are on the crystal's structure and ground state.", "In our tests on oxides, the gap in r²SCAN with a U missed measured ones by 0.5 eV on average, and was about as often too wide as too narrow.", "r²SCAN+U can choose the wrong magnetic order, or give one to a crystal that really has none."], "caution": "Some of these results are doubtful; see the notes after them.", "structure": {"cell": {"a": 7.547, "b": 7.79, "c": 8.959, "alpha": 64.08, "beta": 89.27, "gamma": 89.2}, "sites": [["Sr", "2i", -0.0003, 0.401, 0.2221], ["Sr", "2i", 0.0093, 0.1242, 0.7761], ["Sr", "2i", 0.4921, 0.6184, 0.7646], ["Sr", "2i", 0.4944, 0.8783, 0.2348], ["Fe", "2i", 0.1987, 0.9769, 0.4986], ["Fe", "2i", 0.2512, 0.2453, 0.0095], ["Fe", "2i", 0.252, 0.746, 0.0086], ["O", "2i", 0.005, 0.2412, 0.0179], ["O", "2i", 0.0273, 0.1568, 0.4979], ["O", "2i", 0.2495, 0.6216, 0.2352], ["O", "2i", 0.253, 0.3532, 0.7811], ["O", "2i", 0.2499, 0.9836, 0.0122], ["O", "2i", 0.252, 0.5176, 0.9909], ["O", "2i", 0.2564, 0.9194, 0.7179], ["O", "2i", 0.2503, 0.1383, 0.2643], ["O", "2i", 0.34, 0.7953, 0.4989], ["O", "2i", 0.4949, 0.2399, 0.0179]], "relaxed_in": "r²SCAN+U (U = 2.5 eV on Fe)", "starting_structure": "a calculated one from the Materials Project"}, "values": {"sites": {"Sr1": {"Vzz_1e21_V_per_m2": -7.56, "asymmetry": 0.03, "isotope": "87Sr", "quadrupole_coupling_size_MHz": 55.7, "highest_NQR_line_MHz": 9.29}, "Sr2": {"Vzz_1e21_V_per_m2": -7.09, "asymmetry": 0.23, "isotope": "87Sr", "quadrupole_coupling_size_MHz": 52.3, "highest_NQR_line_MHz": 8.68}, "Sr3": {"Vzz_1e21_V_per_m2": -4.45, "asymmetry": 0.61, "isotope": "87Sr", "quadrupole_coupling_size_MHz": 32.8, "highest_NQR_line_MHz": 5.31}, "Sr4": {"Vzz_1e21_V_per_m2": -4.88, "asymmetry": 0.85, "isotope": "87Sr", "quadrupole_coupling_size_MHz": 36.0, "highest_NQR_line_MHz": 5.64}, "Fe1": {"Vzz_1e21_V_per_m2": -5.4, "asymmetry": 0.83}, "Fe2": {"Vzz_1e21_V_per_m2": 3.8, "asymmetry": 0.94}, "Fe3": {"Vzz_1e21_V_per_m2": 3.02, "asymmetry": 0.25}, "O1": {"Vzz_1e21_V_per_m2": 11.0, "asymmetry": 0.06, "Vzz_axis": "along a (towards a neighbouring Fe)", "isotope": "17O", "quadrupole_coupling_size_MHz": 6.8, "highest_NQR_line_MHz": 2.04}, "O2": {"Vzz_1e21_V_per_m2": -6.82, "asymmetry": 0.55, "Vzz_axis": "at 89° to its shortest bond (to Fe)", "isotope": "17O", "quadrupole_coupling_size_MHz": 4.22, "highest_NQR_line_MHz": 1.2}, "O3": {"Vzz_1e21_V_per_m2": 10.8, "asymmetry": 0.29, "Vzz_axis": "towards a neighbouring Fe", "isotope": "17O", "quadrupole_coupling_size_MHz": 6.71, "highest_NQR_line_MHz": 1.98}, "O4": {"Vzz_1e21_V_per_m2": 10.9, "asymmetry": 0.09, "Vzz_axis": "towards a neighbouring Fe", "isotope": "17O", "quadrupole_coupling_size_MHz": 6.77, "highest_NQR_line_MHz": 2.03}, "O5": {"Vzz_1e21_V_per_m2": 11.1, "asymmetry": 0.06, "Vzz_axis": "along b (towards a neighbouring Fe)", "isotope": "17O", "quadrupole_coupling_size_MHz": 6.88, "highest_NQR_line_MHz": 2.06}, "O6": {"Vzz_1e21_V_per_m2": 10.9, "asymmetry": 0.07, "Vzz_axis": "along b (towards a neighbouring Fe)", "isotope": "17O", "quadrupole_coupling_size_MHz": 6.76, "highest_NQR_line_MHz": 2.02}, "O7": {"Vzz_1e21_V_per_m2": 10.5, "asymmetry": 0.52, "Vzz_axis": "towards a neighbouring Fe", "isotope": "17O", "quadrupole_coupling_size_MHz": 6.52, "highest_NQR_line_MHz": 1.87}, "O8": {"Vzz_1e21_V_per_m2": 10.5, "asymmetry": 0.44, "Vzz_axis": "towards a neighbouring Fe", "isotope": "17O", "quadrupole_coupling_size_MHz": 6.48, "highest_NQR_line_MHz": 1.88}, "O9": {"Vzz_1e21_V_per_m2": 8.98, "asymmetry": 0.54, "Vzz_axis": "towards a neighbouring Fe", "isotope": "17O", "quadrupole_coupling_size_MHz": 5.56, "highest_NQR_line_MHz": 1.59}, "O10": {"Vzz_1e21_V_per_m2": 11.0, "asymmetry": 0.05, "Vzz_axis": "along a (towards a neighbouring Fe)", "isotope": "17O", "quadrupole_coupling_size_MHz": 6.81, "highest_NQR_line_MHz": 2.04}}}, "ground_state": {"method": "r²SCAN+U", "program": "dft", "energy_above_hull_meV_per_atom": 92, "magnetic_order": "ferrimagnetic", "kind_of_order_is_decided_in_this_method": false}, "notes_on_the_results": {"notes": ["By Löwdin's projections, O1's p orbital along the axis of Vzz holds 1.52 electrons, and the two across it 1.75 each on average; O10's p orbital along the axis of Vzz holds 1.51 electrons, and the two across it 1.75 each on average; O5's p orbital along the axis of Vzz holds 1.51 electrons, and the two across it 1.75 each on average. These counts move charge from anions to cations, so they compare only between sites with like neighbours, and to about 0.03 electron. In our tests such counts followed large changes of a gradient, but not always those of about 10%.", "The gradients are those of the magnetic state, whose order, uneven filling of the orbitals or slight distortion can give a site a gradient or an asymmetry that the structure's symmetry forbids. Where it makes a site's atoms differ, the largest is given. Vzz runs from +10.4 to +10.9 at O4, from +9.5 to +10.5 at O7, from +9.4 to +10.5 at O8, from +8.65 to +8.98 at O9, from −4.88 to +4.62 at Sr4, from −5.40 to +4.56 at Fe1 and from −3.77 to +3.80 at Fe2. An NQR line leaves out the hyperfine field of that order, which would split it.", "Where the asymmetry is near 1, Vzz's sign and axis say little.", "The remaining notes are on the crystal's structure and ground state.", "The crystal lies 92 meV per atom above another structure of this formula, one from Alexandria in space group I4/mmm.", "The magnetic order is undecided, since the lowest states are too close to rank with confidence.", "The gap depends on the order: in r²SCAN+U and on the same k-points, another state, with opposed spins and no net moment, has a gap that is 0.10 eV wider.", "In its magnetic order, a distortion shifts atoms by up to 0.02 Å, which is averaged out in the structure that is given.", "The electrons with a U may settle in several states, and this is the lowest that a search found in this cell."]}, "run_times": {"this_property": ["r²SCAN+U single point with electric field gradients (34 atoms, 96 k-points, spin-polarised): 3.0 min on 16 vCPUs (AMD EPYC).", "r²SCAN+U single point (34 atoms, 96 k-points, spin-polarised): 2.5 min on 16 vCPUs (AMD EPYC).", "Together these used 89 vCPU-minutes."]}}